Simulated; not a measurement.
{"formula": "CaNiF4", "space_group": "C2/c", "property": "altermagnetism and spin splitting", "method": {"name": "r²SCAN+U (U = 2.4 eV on Ni)", "program": "dft", "known_error": "Its classing of a given order agreed with a second analysis for all 137 antiferromagnets in our tests, so it is as sure as the calculated order and structure."}, "notes": ["These values belong to the calculated collinear order, which may well not be the real one, and another order would have others.", "The remaining notes are on the crystal's structure and ground state.", "In our tests on five chlorides and bromides, the gap in r²SCAN with a U was up to 1.5 eV too narrow. We have tested no fluoride, whose gap may be several eV too narrow.", "r²SCAN+U can choose the wrong magnetic order, or give one to a crystal that really has none."], "caution": "The crystal's structure or ground state is in some doubt; see the notes after the results.", "structure": {"cell": {"a": 7.292, "b": 8.415, "c": 6.002, "beta": 115.09}, "sites": [["Ca", "4e", 0, 0.121, 0.25], ["Ni", "4e", 0, 0.5167, 0.25], ["F", "8f", 0.0182, 0.3385, 0.4904], ["F", "8f", 0.2017, 0.0117, 0.0937]], "relaxed_in": "r²SCAN+U (U = 2.4 eV on Ni)", "starting_structure": "a calculated one from the Alexandria database"}, "values": {"is_altermagnet": false, "largest_spin_moment_within_a_sphere_μB": 1.74}, "ground_state": {"method": "r²SCAN+U", "program": "dft", "energy_above_hull_meV_per_atom": 63, "magnetic_order": "antiferromagnetic", "kind_of_order_is_decided_in_this_method": false}, "notes_on_the_results": {"notes": ["In the calculated order, spins are parallel out to 3.01 Å, and opposed in half of the Ni–Ni pairs at 5.33 Å and in half at 5.57 Å. The real crystal's pattern can be another.", "It isn't an altermagnet, since a translation takes one spin's atoms to the other's, which makes the two spins' bands the same at every k-point. None of the orders that were searched is one.", "The remaining notes are on the crystal's structure and ground state.", "The magnetic order is undecided, since the lowest states are too close to rank with confidence.", "The gap depends on the order: in r²SCAN+U and on the same k-points, another state, with a net moment of 2.0 μB per formula unit, has a gap that is 0.06 eV narrower."]}}